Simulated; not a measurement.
{"defect": "a vacancy of Si", "place": "4.4 Å into the Si from interface 1, the upper (001) face of Si under SiO₂", "stack": "HfO₂/SiO₂ on Si(001)", "series": ["the Si vacancy in a stack of HfO₂/SiO₂ on Si(001), by its depth at interface 1, the upper (001) face of Si under SiO₂"], "model": "The clean cell has 289 atoms and is 10.9 × 10.9 Å in the plane. It repeats 16 Å of Si, 6 Å of amorphous SiO₂, 10 Å of amorphous HfO₂ and 6 Å of amorphous SiO₂, with no vacuum. The cell is a periodic stack of 16 Å of Si(001), at its own r²SCAN lattice in the plane, and 10 Å of amorphous HfO₂, of about 9.5 g/cm³, with 6 Å of amorphous SiO₂ between them on each side. The channel's two faces have 24 Si–O and 4 Si–H bonds, and 2 Si–Si between their own atoms. The film has just enough oxygen to close every shell. The learned potentials NEP89 and PET-MAD melted the film and cooled it over about 160 ps, with restraints that kept the faces' chosen bonds, the layers and a small dipole, and kept it from crystallising. It was chosen from several such quenches for a clean gap and a weak field in the channel, in r²SCAN. r²SCAN made and undid 24 defects in it, to let it settle, and relaxed its atoms and its period. A real interface has many local structures, and this is only one model.", "method": "Plane-wave PAW DFT in our DFT code, with waves that fade out about a cutoff of 510 eV and end at 561, the one k-point (¼, ¼, ¼) and 0.01 eV of Gaussian smearing. The meta-GGA r²SCAN and the screened hybrid HSE06 each relaxed all the atoms, at a fixed lattice. The learned potential PET-MAD, which knows no charge, relaxed 64 starts near this site and proposed 24 forms. Rough neutral single points, and then the relaxed states' orbitals, suggested which charges could be stable with the Fermi level between about -0.2 and 1.4 eV on HSE06's scale below. No charge past ±4 was tried, nor past ±2 in a cell that differs from the clean one only by an O atom or an added H. r²SCAN relaxed the likeliest forms, and some that were built by rule, with the charge +2, +1, 0, −1, −2, −3 or −4. In each charge that it held, it also relaxed any new form among the lowest two that another learned potential found from those forms and 32 or more distortions. That search had two rounds, whose starts and forms are counted together, repeats included. The second had more and other distortions, and handed up to twice as many forms to r²SCAN. HSE06 relaxed the lowest of them and further starts, with the charge +2, +1, 0, −1 or −2. Each charge's lowest state was then solved again, in every functional, with a free spin and a search for lower electronic states. A charge counts only if it stays at the defect. Its periodic images are removed by this study's own solution of Komsa and Pasquarello's model, with a Gaussian charge and a fitted dipole between layers of calculated permittivity, lined up at the far atoms. As a check, HSE06 relaxed each state again in a cell of twice the area, without that search. A layer's band edges are calculated apart, in the same functional on a k-mesh, and lined up by the potential at its inner atoms. They are the bulk material's, and lack a thin layer's confinement, though a monolayer's are those of the lone sheet. A crystal's have r²SCAN's shift from spin–orbit coupling, which nothing else has, and a glass's lie in the tails of its bands. No energy has vibrations or temperature.", "known_errors": "Against 10 measured levels of dangling bonds at Si and SiC under SiO₂, HSE06 was 0.58 eV off on average (28% of the gap). That failed our check, as it did no better between like cases than predicting no change. On Si its +1/0 levels were on average 0.31 eV too low (28%), and its 0/−1 levels 0.13 eV too high (12%). On SiC those of a C adatom over a second-layer C, which may not be the measured centre, were 2.01 eV too high (62%). Against 46 measured levels of main-group defects in bulk crystals, placed in the middle of such stacks' channels, HSE06 gave a value for 43, and was 0.13 eV off on average (7% of the gap). That missed our marks, but beat predicting no change between like cases. Against 24 measured levels of transition metals placed likewise, HSE06 was 0.18 eV off on average (13% of the gap). That passed our check. Against 9 measured levels in insulators, which are less surely assigned, HSE06 gave a value for 7, and was 0.54 eV off on average (8% of the insulator's calculated gap), mostly too low. That missed our marks, but beat predicting no change between like cases. Against 36 measured valence offsets at insulators, HSE06 was 0.73 eV off on average (36% of their size), mostly too low. That missed our marks, but beat predicting no change between like cases. HSE06's isotropic hyperfine couplings were a median of 22% from 9 measured ones. That missed our marks, but beat predicting no change between like cases. This stack's HSE06 barrier for holes from Si into amorphous SiO₂, as a mean over its interfaces, is 0.61 eV (14%) under the median of 4 laboratories' measurements. This stack's HSE06 barrier for holes from amorphous HfO₂ into amorphous SiO₂, as a mean over its interfaces, is 0.54 eV (53%) under the median of 2 laboratories' measurements. This stack's HSE06 barrier for electrons from the valence edge of Si into amorphous SiO₂, as a mean over its interfaces, is 0.63 eV (15%) under the median of 2 laboratories' measurements. A 4×4 k-mesh moved r²SCAN's formation energies of seven defects by up to 0.03 eV (about 1%) in a stack on Si that is 12 Å wide, and a Si vacancy's by 0.18 eV (about 5%) in one of 11 Å. The search for forms had one round unless the method says two, and it can miss a lower one, above all in a glass. After one round, a harder search put some charge over 0.1 eV lower in r²SCAN in 18 of 70 random defects, by 0.55 eV on average (19% of those formation energies) and up to 1.3. After two, a third round did so in 8 of 50 others, by 0.47 eV on average (23% of those formation energies) and up to 1.0. A state with fewer than two unpaired electrons had our DFT code's light search for lower electronic states, and its standard one lowered none of 180 such states. In 139 defects, VASP's r²SCAN levels on the same structures differed by 0.02 eV on average (0.8% of the first layer's HSE06 gap).", "notes": ["In HSE06's charge +2 every held start rebonded, so that the defect left the site at which it was made, or spread into the glass. A level to a charge that stayed includes that rearrangement, which needn't be undone when the carrier returns.", "In r²SCAN charge +1 lies 0.38 eV lower, by its relaxation alone, once the defect has moved to a site nearby, which isn't counted here.", "In r²SCAN charge 0 lies 0.47 eV lower, by its relaxation alone, once the defect has moved to a site nearby, which isn't counted here.", "In r²SCAN charge −1 lies 0.28 eV lower, by its relaxation alone, once the defect has moved to a site nearby, which isn't counted here.", "In HSE06's charge −2 a neighbouring Si has moved into the vacant site and left its own, which makes another defect. So a level between such a charge and another joins two different defects.", "In charge 0 the atoms ended in different forms in HSE06 and r²SCAN, so part of their difference is one of structure.", "A cell of twice the area moves HSE06's energy of charge +2 by +0.16 eV, so the values aren't converged to better than that.", "HSE06's charge 0 has opposed spins, and is a broken-symmetry state."], "conventions": "Edges, levels and orbitals count from each functional's own valence edge of Si, where that layer comes nearest to the defect. A formation energy has the Fermi level there, and exchanges atoms with Si. A solid element has its r²SCAN structure, a dense k-mesh, and no spin unless it's Cr, Mn, Fe, Co or Ni. Atoms keep their numbers in the clean stack. The near atoms' places count from the defect's centre, with z across the layers. Each is at its periodic image nearest that, so a bond may cross the cell's edge. An IAO charge is an atom's charge in our DFT code's intrinsic atomic orbitals. A distortion includes any shift of whole layers against each other, which so small a cell can exaggerate.", "the_site_in_the_clean_stack_in_HSE06": {"atoms": [{"atom": "Si66", "bonds_angstrom": ["Si 2.357", "Si 2.364", "Si 2.378", "Si 2.378"], "bond_angles_degrees": [106.1, 108.7, 110.1, 110.2, 110.7, 110.9], "iao_charge": 0.01}], "distances_between_its_neighbours_angstrom": [3.79, 3.84, 3.89, 3.89, 3.9, 3.92]}, "band_edges_eV": {"HSE06": {"Si": {"valence": 0.0, "conduction": 1.13}, "amorphous SiO₂": {"valence": -3.97, "conduction": 3.51}, "amorphous HfO₂": {"valence": -3.21, "conduction": 2.35}}, "HISS": {"Si": {"valence": 0.0, "conduction": 1.41}, "amorphous SiO₂": {"valence": -4.46, "conduction": 4.09}, "amorphous HfO₂": {"valence": -3.64, "conduction": 2.72}}, "TASK": {"Si": {"valence": 0.0, "conduction": 1.0}, "amorphous SiO₂": {"valence": -3.74, "conduction": 4.75}, "amorphous HfO₂": {"valence": -2.94, "conduction": 2.38}}, "r²SCAN": {"Si": {"valence": 0.0, "conduction": 0.76}, "amorphous SiO₂": {"valence": -3.37, "conduction": 3.0}, "amorphous HfO₂": {"valence": -2.68, "conduction": 1.76}}, "G₀W₀ from HSE06, in the bulk crystal, on HSE06's scale, with no like correction to the defect's levels": {"known_error": "G₀W₀'s edges aren't shown to be better than the hybrids'. It has no vertex terms or vibrations, its gap of Si is 1.41 eV, or 26% over the 1.12 measured at room temperature, and a start from r²SCAN made seven crystals' gaps 6 to 15% narrower.", "Si": {"valence": -0.55, "conduction": 0.86}}}, "lowest held charges as the Fermi level rises through the gap of Si": {"HSE06": ["+2", "0", "−1", "−2"], "HISS": ["+2", "0", "−1", "−2"], "TASK": ["0", "−1", "−2"], "r²SCAN": ["+2", "+1", "0", "−1", "−2"]}, "charge_transition_levels": [{"charges": "+2/+1", "eV": {"HSE06": 0.2, "HISS": 0.26, "TASK": -0.06, "r²SCAN": 0.1}, "against Si": {"in the gap": ["HSE06", "HISS", "r²SCAN"], "under the valence edge": ["TASK"]}, "in_HSE06": {"both_charges_can_be_the_lowest": false, "mass_weighted_distortion_angstrom_root_u": 18.5, "note": "The two charges differ in their bonds, so the distortion and any relaxation energy include that rebonding, which may have a barrier.", "from the edges of Si, eV": {"over_valence": 0.2, "under_conduction": 0.92}, "from the edges of amorphous SiO₂, eV": {"over_valence": 4.17, "under_conduction": 3.3}, "from the edges of amorphous HfO₂, eV": {"over_valence": 3.41, "under_conduction": 2.14}, "eV in a cell of twice the area": 0.19}}, {"charges": "+2/0", "eV": {"HSE06": 0.15, "HISS": 0.22, "TASK": -0.08, "r²SCAN": 0.12}, "against Si": {"in the gap": ["HSE06", "HISS", "r²SCAN"], "under the valence edge": ["TASK"]}, "in_HSE06": {"both_charges_can_be_the_lowest": true, "mass_weighted_distortion_angstrom_root_u": 18.7, "note": "The two charges differ in their bonds, so the distortion and any relaxation energy include that rebonding, which may have a barrier.", "from the edges of Si, eV": {"over_valence": 0.15, "under_conduction": 0.98}, "from the edges of amorphous SiO₂, eV": {"over_valence": 4.12, "under_conduction": 3.36}, "from the edges of amorphous HfO₂, eV": {"over_valence": 3.36, "under_conduction": 2.2}, "eV in a cell of twice the area": 0.1}}, {"charges": "+1/0", "eV": {"HSE06": 0.1, "HISS": 0.18, "TASK": -0.1, "r²SCAN": 0.14}, "against Si": {"in the gap": ["HSE06", "HISS", "r²SCAN"], "under the valence edge": ["TASK"]}, "in_HSE06": {"both_charges_can_be_the_lowest": false, "mass_weighted_distortion_angstrom_root_u": 2.0, "from the edges of Si, eV": {"over_valence": 0.1, "under_conduction": 1.03}, "from the edges of amorphous SiO₂, eV": {"over_valence": 4.06, "under_conduction": 3.41}, "from the edges of amorphous HfO₂, eV": {"over_valence": 3.31, "under_conduction": 2.25}, "at the fixed atoms of charge +1": {"relaxation_energy_eV": 0.18}, "at the fixed atoms of charge 0": {"relaxation_energy_eV": 0.14}, "eV in a cell of twice the area": 0.02}}, {"charges": "0/−1", "eV": {"HSE06": 0.6, "HISS": 0.95, "TASK": 0.49, "r²SCAN": 0.25}, "against Si": {"in the gap": ["HSE06", "HISS", "TASK", "r²SCAN"]}, "in_HSE06": {"both_charges_can_be_the_lowest": true, "mass_weighted_distortion_angstrom_root_u": 2.7, "from the edges of Si, eV": {"over_valence": 0.6, "under_conduction": 0.52}, "from the edges of amorphous SiO₂, eV": {"over_valence": 4.57, "under_conduction": 2.91}, "from the edges of amorphous HfO₂, eV": {"over_valence": 3.81, "under_conduction": 1.75}, "at the fixed atoms of charge 0": {"relaxation_energy_eV": 0.31}, "at the fixed atoms of charge −1": {"relaxation_energy_eV": 0.27}, "eV in a cell of twice the area": 0.65}}, {"charges": "−1/−2", "eV": {"HSE06": 0.97, "HISS": 1.39, "TASK": 0.86, "r²SCAN": 0.73}, "against Si": {"in the gap": ["HSE06", "HISS", "TASK", "r²SCAN"]}, "in_HSE06": {"both_charges_can_be_the_lowest": true, "note": "The two charges differ in their bonds, so the distortion and any relaxation energy include that rebonding, which may have a barrier.", "from the edges of Si, eV": {"over_valence": 0.97, "under_conduction": 0.16}, "from the edges of amorphous SiO₂, eV": {"over_valence": 4.93, "under_conduction": 2.54}, "from the edges of amorphous HfO₂, eV": {"over_valence": 4.17, "under_conduction": 1.38}, "at the fixed atoms of charge −2": {"relaxation_energy_eV": 0.23}, "eV in a cell of twice the area": 0.8}}], "U = E(q+1) + E(q−1) − 2E(q), in eV, by q": {"0": {"HSE06": 0.5, "HISS": 0.77, "TASK": 0.59, "r²SCAN": 0.12}, "−1": {"HSE06": 0.36, "HISS": 0.44, "TASK": 0.38, "r²SCAN": 0.47}}, "charge_states": [{"charge": "+2", "formation_energy_eV": {"HSE06": 3.8, "HISS": 4.0, "r²SCAN": 3.82}, "in_HSE06": {"net_spin_moment_mu_B": 0, "atoms": [{"atom": "Si63", "bonds_angstrom": {"Si58": 2.309, "Si52": 2.345, "Si53": 2.351, "Si71": 2.377}, "bond_angles_degrees": [94.6, 110.9, 111.0, 112.8, 113.2, 113.5], "iao_charge": -0.01, "iao_charge_in_the_clean_stack": 0.0}, {"atom": "Si76", "bonds_angstrom": {"Si81": 2.326, "Si58": 2.333, "Si67": 2.35, "Si84": 2.386}, "bond_angles_degrees": [101.1, 104.9, 108.2, 111.9, 112.9, 118.1], "iao_charge": 0.0, "iao_charge_in_the_clean_stack": 0.01}, {"atom": "Si58", "bonds_angstrom": {"Si63": 2.309, "Si77": 2.318, "Si76": 2.333}, "bond_angles_degrees": [117.0, 118.8, 119.6], "iao_charge": 0.22, "iao_charge_in_the_clean_stack": 0.0}, {"atom": "Si77", "bonds_angstrom": {"Si58": 2.318, "Si82": 2.332, "Si69": 2.355, "Si85": 2.38}, "bond_angles_degrees": [92.9, 110.6, 111.4, 113.4, 113.7, 113.8], "iao_charge": 0.01, "iao_charge_in_the_clean_stack": 0.0}, {"atom": "Si49", "bonds_angstrom": {"Si41": 2.369, "Si59": 2.379, "Si44": 2.458}, "bond_angles_degrees": [100.6, 101.5, 110.4], "iao_charge": -0.01, "iao_charge_in_the_clean_stack": 0.0}, {"atom": "Si50", "bonds_angstrom": {"Si45": 2.311, "Si61": 2.318, "Si42": 2.32}, "bond_angles_degrees": [113.9, 114.4, 117.0], "iao_charge": 0.11, "iao_charge_in_the_clean_stack": 0.0}, {"atom": "Si65", "bonds_angstrom": {"Si57": 2.364, "Si73": 2.375, "Si74": 2.444}, "bond_angles_degrees": [98.1, 99.1, 102.1], "iao_charge": -0.05, "iao_charge_in_the_clean_stack": -0.01}], "distances_across_the_defect_angstrom": {"Si63–Si58": 2.31, "Si58–Si77": 2.32, "Si76–Si58": 2.33, "Si63–Si76": 3.96, "Si63–Si77": 3.98, "Si76–Si77": 4.02}, "new_bonds_angstrom": {"Si58–Si63": 2.31, "Si58–Si76": 2.33, "Si58–Si77": 2.32}, "broken_bonds_angstrom": {"Si49–Si58": 4.24, "Si50–Si58": 4.57, "Si58–Si65": 4.14}, "largest_move_of_a_host_atom_angstrom": {"within 5 Å": 2.92, "beyond": 0.23}, "localised_orbitals": [{"eV": 0.04, "spin": "both", "filling": 0.0, "share_on_the_near_atoms": 0.7, "largest_shares": {"Si58": 0.35}}, {"eV": 0.32, "spin": "both", "filling": 0.0, "share_on_the_near_atoms": 0.5, "largest_shares": {"Si50": 0.32, "Si58": 0.06}}, {"eV": 0.79, "spin": "both", "filling": 0.0, "share_on_the_near_atoms": 0.5, "largest_shares": {"Si49": 0.2, "Si65": 0.16, "Si74": 0.07, "Si44": 0.06}}], "included_correction_for_periodic_images_eV": -0.35, "near_atoms_angstrom": {"Si58": [0.3, 0.31, 0.29], "Si77": [1.4, -1.41, 1.39], "Si63": [1.38, 1.38, -1.45], "Si76": [-1.37, 1.5, 1.39], "Si65": [-2.7, -2.4, -0.59], "Si81": [-2.81, -0.03, 2.4], "Si82": [-0.1, -2.73, 2.6], "Si49": [-2.8, -0.33, -2.52], "Si85": [2.66, 0.09, 2.74], "Si52": [-0.08, 2.65, -2.77], "Si53": [2.68, -0.05, -2.77], "Si71": [2.68, 2.78, -0.03], "Si67": [-2.74, 2.73, -0.08], "Si69": [2.73, -2.74, -0.02], "Si84": [-0.08, 2.92, 2.8], "Si74": [-1.37, -3.79, 0.91], "Si50": [0.11, -2.95, -2.91], "Si44": [-1.45, 1.13, -3.96], "Si90": [-1.72, -1.53, 3.78], "Si73": [-4.1, -1.39, 1.04], "Si59": [-4.11, 1.28, -1.36], "Si45": [1.3, -1.39, -4.13], "Si61": [1.4, -4.12, -1.38], "Si57": [-4.12, -4.06, -1.49], "Si41": [-4.13, -1.46, -4.12], "Si42": [-1.42, -4.17, -4.16]}}, "change of HSE06's formation energy in a cell of twice the area, eV": 0.16}, {"charge": "+1", "formation_energy_eV": {"HSE06": 4.0, "HISS": 4.26, "r²SCAN": 3.92}, "in_HSE06": {"net_spin_moment_mu_B": 1, "atoms": [{"atom": "Si63", "bonds_angstrom": {"Si71": 2.363, "Si52": 2.385, "Si53": 2.477}, "bond_angles_degrees": [100.0, 101.1, 107.9], "iao_charge": -0.01, "iao_charge_in_the_clean_stack": 0.0}, {"atom": "Si76", "bonds_angstrom": {"Si67": 2.383, "Si84": 2.411, "Si81": 2.414}, "bond_angles_degrees": [97.2, 105.4, 108.5], "iao_charge": 0.0, "iao_charge_in_the_clean_stack": 0.01}, {"atom": "Si58", "bonds_angstrom": {"Si65": 2.303, "Si50": 2.323, "Si49": 2.327}, "bond_angles_degrees": [107.4, 109.2, 114.6], "iao_charge": -0.05, "iao_charge_in_the_clean_stack": 0.0}, {"atom": "Si77", "bonds_angstrom": {"Si69": 2.312, "Si85": 2.322, "Si82": 2.325}, "bond_angles_degrees": [113.7, 119.3, 120.3], "iao_charge": 0.16, "iao_charge_in_the_clean_stack": 0.0}], "distances_across_the_defect_angstrom": {"Si63–Si76": 2.96, "Si63–Si58": 3.7, "Si76–Si58": 3.81, "Si63–Si77": 4.08, "Si76–Si77": 4.1, "Si58–Si77": 4.43}, "largest_move_of_a_host_atom_angstrom": {"within 5 Å": 0.46, "beyond": 0.27}, "hirshfeld_spins": {"Si58": 0.47}, "hyperfine_couplings_MHz": [{"atom": "Si58", "isotope": "Si-29", "isotropic": -268.4, "principal_values": [-387.8, -209.0, -208.4]}, {"atom": "Si63", "isotope": "Si-29", "isotropic": -47.5, "principal_values": [-51.2, -46.9, -44.5]}, {"atom": "Si41", "isotope": "Si-29", "isotropic": -30.9, "principal_values": [-40.8, -26.4, -25.3]}, {"atom": "Si76", "isotope": "Si-29", "isotropic": -27.6, "principal_values": [-30.7, -26.9, -25.0]}], "localised_orbitals": [{"eV": -0.46, "spin": "up", "filling": 1.0, "share_on_the_near_atoms": 0.55, "largest_shares": {"Si58": 0.28}}, {"eV": 0.3, "spin": "down", "filling": 0.0, "share_on_the_near_atoms": 0.65, "largest_shares": {"Si77": 0.34, "Si63": 0.06}}, {"eV": 0.34, "spin": "up", "filling": 0.0, "share_on_the_near_atoms": 0.65, "largest_shares": {"Si77": 0.36, "Si63": 0.06}}, {"eV": 0.75, "spin": "down", "filling": 0.0, "share_on_the_near_atoms": 0.66, "largest_shares": {"Si58": 0.32, "Si76": 0.06, "Si63": 0.05}}], "included_correction_for_periodic_images_eV": -0.08, "near_atoms_angstrom": {"Si63": [1.0, 1.32, -1.11], "Si76": [-1.05, 1.39, 1.02], "Si58": [-1.46, -1.41, -1.54], "Si77": [1.63, -1.64, 1.63], "Si81": [-2.57, -0.06, 2.21], "Si53": [2.45, -0.03, -2.6], "Si71": [2.61, 2.67, -0.02], "Si67": [-2.7, 2.69, -0.11], "Si52": [-0.11, 2.67, -2.73], "Si84": [-0.02, 2.77, 2.7], "Si69": [2.71, -2.8, -0.06], "Si50": [-0.05, -2.78, -2.78], "Si65": [-2.78, -2.77, -0.24], "Si82": [-0.03, -2.87, 2.68], "Si85": [2.78, 0.01, 2.79], "Si49": [-2.82, -0.01, -2.81], "Si90": [-1.65, -1.56, 3.74]}}, "change of HSE06's formation energy in a cell of twice the area, eV": 0.14}, {"charge": "0", "formation_energy_eV": {"HSE06": 4.1, "HISS": 4.44, "r²SCAN": 4.06}, "in_HSE06": {"net_spin_moment_mu_B": 0, "atoms": [{"atom": "Si63", "bonds_angstrom": {"Si71": 2.369, "Si52": 2.381, "Si53": 2.491}, "bond_angles_degrees": [99.2, 99.3, 107.2], "iao_charge": -0.01, "iao_charge_in_the_clean_stack": 0.0}, {"atom": "Si76", "bonds_angstrom": {"Si67": 2.374, "Si84": 2.421, "Si81": 2.432}, "bond_angles_degrees": [96.5, 103.8, 107.8], "iao_charge": 0.03, "iao_charge_in_the_clean_stack": 0.01}, {"atom": "Si58", "bonds_angstrom": {"Si65": 2.304, "Si50": 2.323, "Si49": 2.33}, "bond_angles_degrees": [107.3, 109.5, 114.8], "iao_charge": -0.04, "iao_charge_in_the_clean_stack": 0.0}, {"atom": "Si77", "bonds_angstrom": {"Si82": 2.325, "Si69": 2.334, "Si85": 2.346}, "bond_angles_degrees": [109.5, 113.7, 117.1], "iao_charge": -0.05, "iao_charge_in_the_clean_stack": 0.0}], "distances_across_the_defect_angstrom": {"Si63–Si76": 2.83, "Si63–Si58": 3.68, "Si76–Si58": 3.77, "Si76–Si77": 3.86, "Si63–Si77": 3.89, "Si58–Si77": 4.24}, "largest_move_of_a_host_atom_angstrom": {"within 5 Å": 0.51, "beyond": 0.31}, "hirshfeld_spins": {"Si77": 0.48, "Si58": -0.47}, "localised_orbitals": [{"eV": -0.26, "spin": "down", "filling": 1.0, "share_on_the_near_atoms": 0.5, "largest_shares": {"Si58": 0.26}}, {"eV": -0.01, "spin": "up", "filling": 1.0, "share_on_the_near_atoms": 0.46, "largest_shares": {"Si77": 0.18, "Si63": 0.05, "Si78": 0.03, "Si85": 0.03}}, {"eV": 0.98, "spin": "up", "filling": 0.0, "share_on_the_near_atoms": 0.65, "largest_shares": {"Si58": 0.36}}, {"eV": 1.04, "spin": "down", "filling": 0.0, "share_on_the_near_atoms": 0.65, "largest_shares": {"Si77": 0.18, "Si63": 0.13, "Si76": 0.08, "Si53": 0.04}}, {"eV": 1.2, "spin": "up", "filling": 0.0, "share_on_the_near_atoms": 0.62, "largest_shares": {"Si63": 0.17, "Si76": 0.16, "Si53": 0.07, "Si81": 0.04}}], "included_correction_for_periodic_images_eV": 0.0, "near_atoms_angstrom": {"Si63": [0.95, 1.33, -1.08], "Si76": [-1.02, 1.38, 0.95], "Si58": [-1.46, -1.41, -1.53], "Si77": [1.47, -1.51, 1.52], "Si81": [-2.54, -0.07, 2.18], "Si53": [2.42, -0.02, -2.57], "Si71": [2.6, 2.67, -0.03], "Si67": [-2.69, 2.69, -0.11], "Si52": [-0.11, 2.69, -2.73], "Si84": [-0.01, 2.75, 2.68], "Si69": [2.71, -2.8, 0.01], "Si50": [-0.05, -2.78, -2.77], "Si85": [2.77, -0.02, 2.78], "Si65": [-2.78, -2.78, -0.23], "Si82": [0.0, -2.88, 2.69], "Si49": [-2.82, -0.01, -2.8], "Si90": [-1.64, -1.59, 3.71]}}, "change of HSE06's formation energy in a cell of twice the area, eV": 0.06, "higher_forms_without_the_electronic_search": {"HSE06": [{"eV_higher": 0.21, "net_spin_moment_mu_B": 0}], "r²SCAN": [{"eV_higher": 0.04, "net_spin_moment_mu_B": 0}]}}, {"charge": "−1", "formation_energy_eV": {"HSE06": 4.7, "HISS": 5.39, "r²SCAN": 4.31}, "in_HSE06": {"net_spin_moment_mu_B": 1, "atoms": [{"atom": "Si63", "bonds_angstrom": {"Si52": 2.394, "Si71": 2.396, "Si53": 2.506}, "bond_angles_degrees": [97.3, 98.0, 104.8], "iao_charge": 0.02, "iao_charge_in_the_clean_stack": 0.0}, {"atom": "Si76", "bonds_angstrom": {"Si67": 2.385, "Si84": 2.424, "Si81": 2.437}, "bond_angles_degrees": [95.1, 103.3, 107.3], "iao_charge": 0.05, "iao_charge_in_the_clean_stack": 0.01}, {"atom": "Si58", "bonds_angstrom": {"Si65": 2.335, "Si50": 2.352, "Si49": 2.357}, "bond_angles_degrees": [97.6, 99.5, 105.6], "iao_charge": -0.28, "iao_charge_in_the_clean_stack": 0.0}, {"atom": "Si77", "bonds_angstrom": {"Si82": 2.328, "Si69": 2.337, "Si85": 2.348}, "bond_angles_degrees": [108.3, 113.7, 117.0], "iao_charge": -0.04, "iao_charge_in_the_clean_stack": 0.0}], "distances_across_the_defect_angstrom": {"Si63–Si76": 2.72, "Si63–Si58": 3.29, "Si76–Si58": 3.46, "Si63–Si77": 3.78, "Si76–Si77": 3.81, "Si58–Si77": 3.94}, "largest_move_of_a_host_atom_angstrom": {"within 5 Å": 0.59, "beyond": 0.32}, "hirshfeld_spins": {"Si77": 0.48}, "hyperfine_couplings_MHz": [{"atom": "Si77", "isotope": "Si-29", "isotropic": -282.2, "principal_values": [-406.1, -221.0, -219.6]}, {"atom": "Si94", "isotope": "Si-29", "isotropic": -60.5, "principal_values": [-69.6, -56.1, -55.8]}, {"atom": "Si63", "isotope": "Si-29", "isotropic": -61.7, "principal_values": [-68.0, -59.5, -57.5]}, {"atom": "Si58", "isotope": "Si-29", "isotropic": -34.6, "principal_values": [-37.3, -33.7, -32.9]}], "localised_orbitals": [{"eV": 0.22, "spin": "up", "filling": 1.0, "share_on_the_near_atoms": 0.48, "largest_shares": {"Si77": 0.15, "Si63": 0.05, "Si58": 0.04, "Si78": 0.03}}, {"eV": 0.34, "spin": "down", "filling": 1.0, "share_on_the_near_atoms": 0.65, "largest_shares": {"Si58": 0.3, "Si50": 0.05, "Si76": 0.05}}, {"eV": 0.35, "spin": "up", "filling": 1.0, "share_on_the_near_atoms": 0.66, "largest_shares": {"Si58": 0.28, "Si77": 0.07, "Si49": 0.05, "Si50": 0.04}}, {"eV": 1.31, "spin": "down", "filling": 0.0, "share_on_the_near_atoms": 0.64, "largest_shares": {"Si77": 0.21, "Si63": 0.1, "Si76": 0.06, "Si82": 0.03}}, {"eV": 1.48, "spin": "up", "filling": 0.0, "share_on_the_near_atoms": 0.58, "largest_shares": {"Si63": 0.15, "Si76": 0.14, "Si53": 0.08, "Si48": 0.04}}, {"eV": 1.62, "spin": "down", "filling": 0.0, "share_on_the_near_atoms": 0.6, "largest_shares": {"Si77": 0.18, "Si76": 0.09, "Si63": 0.08, "Si53": 0.05}}], "included_correction_for_periodic_images_eV": -0.07, "near_atoms_angstrom": {"Si63": [0.89, 1.28, -1.04], "Si76": [-0.98, 1.39, 0.94], "Si58": [-1.25, -1.19, -1.35], "Si77": [1.47, -1.48, 1.49], "Si81": [-2.52, -0.06, 2.15], "Si53": [2.4, -0.04, -2.54], "Si71": [2.58, 2.67, -0.05], "Si67": [-2.68, 2.68, -0.12], "Si52": [-0.13, 2.66, -2.71], "Si65": [-2.7, -2.7, -0.31], "Si84": [-0.01, 2.76, 2.69], "Si50": [-0.13, -2.74, -2.72], "Si69": [2.7, -2.79, 0.0], "Si82": [0.01, -2.86, 2.66], "Si49": [-2.79, -0.09, -2.76], "Si85": [2.78, 0.0, 2.76], "Si90": [-1.64, -1.58, 3.69]}}, "change of HSE06's formation energy in a cell of twice the area, eV": 0.11, "higher_forms_without_the_electronic_search": {"r²SCAN": [{"eV_higher": 0.12, "net_spin_moment_mu_B": 1}]}}, {"charge": "−2", "formation_energy_eV": {"HSE06": 5.67, "HISS": 6.78, "r²SCAN": 5.04}, "in_HSE06": {"net_spin_moment_mu_B": 0, "atoms": [{"atom": "Si63", "bonds_angstrom": {"Si52": 2.362, "Si71": 2.365, "Si53": 2.418, "Si76": 2.572}, "bond_angles_degrees": [102.8, 103.1, 106.9, 107.5, 111.0, 124.2], "iao_charge": -0.06, "iao_charge_in_the_clean_stack": 0.0}, {"atom": "Si76", "bonds_angstrom": {"Si58": 2.433, "Si81": 2.556, "Si63": 2.572, "Si77": 2.639}, "bond_angles_degrees": [88.7, 92.0, 97.0, 97.1, 99.4, 166.4], "iao_charge": 0.12, "iao_charge_in_the_clean_stack": 0.01}, {"atom": "Si58", "bonds_angstrom": {"Si65": 2.327, "Si49": 2.346, "Si50": 2.379, "Si76": 2.433}, "bond_angles_degrees": [101.9, 105.3, 105.6, 107.6, 108.9, 126.4], "iao_charge": -0.04, "iao_charge_in_the_clean_stack": 0.0}, {"atom": "Si77", "bonds_angstrom": {"Si82": 2.355, "Si85": 2.388, "Si69": 2.447, "Si76": 2.639}, "bond_angles_degrees": [100.2, 104.4, 104.6, 111.8, 111.8, 123.4], "iao_charge": -0.06, "iao_charge_in_the_clean_stack": 0.0}, {"atom": "Si67", "bonds_angstrom": {"Si60": 2.348, "Si59": 2.371, "Si75": 2.467}, "bond_angles_degrees": [98.7, 99.4, 108.6], "iao_charge": -0.09, "iao_charge_in_the_clean_stack": 0.01}, {"atom": "Si84", "bonds_angstrom": {"Si95": 2.33, "Si79": 2.373, "Si92": 2.405}, "bond_angles_degrees": [90.6, 93.1, 106.2], "iao_charge": -0.38, "iao_charge_in_the_clean_stack": -0.12}], "distances_across_the_defect_angstrom": {"Si76–Si58": 2.43, "Si63–Si76": 2.57, "Si76–Si77": 2.64, "Si63–Si58": 3.6, "Si63–Si77": 3.64, "Si58–Si77": 3.8}, "new_bonds_angstrom": {"Si58–Si76": 2.43, "Si63–Si76": 2.57, "Si76–Si77": 2.64}, "broken_bonds_angstrom": {"Si67–Si76": 2.8, "Si76–Si84": 3.38}, "largest_move_of_a_host_atom_angstrom": {"within 5 Å": 1.62, "beyond": 0.34}, "localised_orbitals": [{"eV": 0.79, "spin": "both", "filling": 1.0, "share_on_the_near_atoms": 0.61, "largest_shares": {"Si67": 0.15, "Si81": 0.09, "Si63": 0.07, "Si77": 0.07}}], "included_correction_for_periodic_images_eV": -0.27, "near_atoms_angstrom": {"Si76": [-0.71, 0.3, 0.35], "Si63": [1.06, 1.3, -1.23], "Si77": [1.17, -1.23, 1.39], "Si58": [-1.46, -1.27, -1.36], "Si81": [-2.49, -0.13, 2.13], "Si67": [-2.47, 2.43, -0.09], "Si53": [2.52, -0.01, -2.64], "Si71": [2.58, 2.67, -0.03], "Si69": [2.6, -2.7, 0.06], "Si50": [-0.08, -2.7, -2.67], "Si84": [-0.17, 2.64, 2.73], "Si85": [2.69, 0.02, 2.74], "Si52": [-0.06, 2.7, -2.76], "Si82": [0.0, -2.83, 2.66], "Si65": [-2.8, -2.8, -0.23], "Si49": [-2.84, -0.03, -2.79], "Si90": [-1.7, -1.64, 3.7], "Si79": [1.29, 3.99, 1.43], "Si60": [-1.42, 4.05, -1.42], "Si59": [-4.12, 1.33, -1.39], "Si95": [1.57, 1.74, 3.98], "Si75": [-3.92, 3.92, 1.24], "Si92": [-0.93, 4.58, 3.93]}}, "change of HSE06's formation energy in a cell of twice the area, eV": -0.05, "higher_forms_without_the_electronic_search": {"HSE06": [{"eV_higher": 0.09, "net_spin_moment_mu_B": 0}], "r²SCAN": [{"eV_higher": 0.09, "net_spin_moment_mu_B": 0}]}}], "charges_tried_and_not_held": {"r²SCAN": {"−3": "the charge or a change of bonds went elsewhere in the stack", "−4": "the charge or a change of bonds went elsewhere in the stack"}}, "agreement_of_the_functionals": {"formation_energies_of_one_sign": "5 of 5"}, "run_times": ["r²SCAN relaxation in our DFT code, 31 runs (288 to 289 atoms): 156 to 2,829 s each on 16 vCPUs (AMD EPYC, AMD EPYC 9755, Intel Xeon, Intel Xeon 6975P-C).", "search of the defect's forms with the learned potential PET-MAD, 2 runs (288 atoms): 352 to 564 s each on 16 vCPUs (AMD EPYC, Intel Xeon).", "r²SCAN single point with a search for lower states in our DFT code, 7 runs (288 to 289 atoms): 184 to 2,096 s each on 32 vCPUs (AMD EPYC, Intel Xeon).", "r²SCAN rough single points on the proposed forms in our DFT code, 6 runs (288 atoms): 270 to 616 s each on 16 vCPUs (AMD EPYC, Intel Xeon).", "relaxations with a learned potential, and not DFT, 10 runs (288 atoms): 4 to 21 s each on one shared H100.", "r²SCAN single point with a search for lower states in our DFT code, 5 runs (288 atoms): 39 to 76 s each on one H100.", "r²SCAN relaxation in our DFT code, 32 runs (288 to 289 atoms): 14 to 64 s each on one H100.", "HSE06 relaxation in our DFT code (289 atoms): 481 s on 32 vCPUs (AMD EPYC).", "HSE06 single point with a search for lower states in our DFT code, 14 runs (288 to 289 atoms): 62 to 293 s each on one H100.", "HSE06 relaxation in our DFT code, 16 runs (288 to 577 atoms): 24 to 168 s each on one H100.", "HISS single point with a search for lower states in our DFT code, 5 runs (288 atoms): 81 to 108 s each on one H100.", "HISS single point with a search for lower states in our DFT code (289 atoms): 100 s on one H200.", "TASK single point with a search for lower states in our DFT code, 5 runs (288 atoms): 22 to 34 s each on one H100.", "TASK single point with a search for lower states in our DFT code (289 atoms): 215 s on 32 vCPUs (AMD EPYC).", "HSE06 relaxation in our DFT code (578 atoms): 81 s on one H200."]}